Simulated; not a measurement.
{"material": "amorphous Ta₀.₆Si₀.₄O₂.₃ on Si₃Ge", "family": "amorphous insulators on silicon, germanium and other cubic channels", "design": {"channel": "Si3Ge", "host": "Ta", "guest": "Si", "share": 0.4, "nitrogen": 0}, "what": "one periodic stack of amorphous Ta₀.₆Si₀.₄O₂.₃ and Si₃Ge(001), with two interfaces", "formula": "Ta22Ge24O101Si79", "method": "A stack is periodic, with two abrupt interfaces on Si₃Ge(001), and has no native oxide, interlayer, hydrogen or fixed charge. The insulator has just enough extra anions to take the electrons of the faces' cut bonds. The channel is an unstrained, ordered cell of eight atoms, and not a random alloy. The insulator was melted and quenched between the faces by the learned potential PET-MAD, with every mass set to 25 u, under restraints that keep the channel whole, its back bonds free of anions, the anions apart and the film unpolarised. Then r²SCAN relaxed it for up to about eight steps at one k-point, with the channel's inner planes held, and lined up the two sides by the potentials at their atoms. The insulator's edges are medians over 6 cells of the glass alone, which PET-MAD quenched and r²SCAN relaxed. They are from PBE0 with 1/ε∞ of exact exchange, in one snapshot of PET-MAD's zero-point and 300 K vibrations. The channel's edges are HSE06's at r²SCAN's lattice, with the valence edge raised as spin–orbit coupling raises r²SCAN's. The code is our DFT code, but for the channel's lattice and spin–orbit shift and the glass's ε∞, which are VASP's.", "check_against_measurements": {"summary": "This method failed its check, against internal photoemission from one group on 12 channels and photoemission from seven groups on silicon. Between channels, a change in the insulator's conduction edge over the channel's valence edge was 0.68 eV off (root mean square), where 0.5 was allowed and predicting no change gives 0.70. A change of insulator was 0.69 eV off for electrons, against 0.64, and 0.87 for holes, against 0.92. Without silica, both were about twice as far off as predicting no change. Against internal photoemission, the conduction edges of insulators other than silica lay 0.5 eV too low on silicon, on average, and 0.5 eV too high on germanium. Barriers for holes were 0.7 eV too high on average, and Al₂O₃'s and HfO₂'s on silicon 0.9 to 2.3 eV too high. Nine of the alloy channels weren't compared, SiGe among them. The channel's gap, which the barrier for electrons subtracts, is unchecked, as are the density, the permittivity and the bonds.", "properties": {}}, "caveats": ["The potential feels no long-range field, and it sets where the ions near the interface end up, and so the interface's dipole. Melting eight pairs again in r²SCAN moved their mean barriers by up to 0.7 eV, and the standard errors leave that out.", "A stack has a gap if r²SCAN gives it over 0.3 eV at its one k-point. The others are averaged in, and the mean is unsound if they are the majority.", "By our own rule, a cell is partly crystallised if its cations' strongest Bragg peak is over half a perfect crystal's. Glassy ones have 0.15 to 0.4 of it, and some lie between.", "The hybrid's gaps of these glasses can miss those of real films by about 2 eV either way. Silica's is 9.9 eV against a measured 8.9 (Afanas'ev and Stesmans, 2000)."], "against_photoemission": "This very pair wasn't compared. In the check's Ta₂O₅ on Si, the barrier for holes is 0.53 eV above one group's measured value. This design may miss by another amount.", "this_stack": {"electron_barrier_ev": 1.537, "hole_barrier_ev": 3.927, "r2scan_gap_at_one_k_point_ev": 0.906}, "mean_of_all_stacks": {"electron_barrier_ev": 1.189, "hole_barrier_ev": 4.275, "percent_with_a_gap": 100.0}, "partly_crystallised": false, "strongest_bragg_peak_of_the_cations": 0.229, "mean_atom_of_the_channel_faces": {"bonds_to_insulator_anions": 2.062, "bonds_to_insulator_cations": 0.0, "bonds_along_the_face": 0.0, "share_with_under_four_bonds": 0.0}, "largest_force_left_ev_angstrom": 0.06, "quench_ps": 13.8, "structure_from_learned_potential": {"lattice_angstrom": [[10.99, 0.0, 0.0], [0.0, 10.99, 0.0], [0.0, 0.0, 33.668]], "sites_fractional": [["Si", 0.9892, 0.995, 0.4], ["Si", 0.1921, 0.1911, 0.4129], ["Si", 0.9598, 0.4873, 0.4075], ["Si", 0.2855, 0.7796, 0.4125], ["Si", 0.4603, 0.0112, 0.4132], ["Si", 0.7647, 0.271, 0.3995], ["Si", 0.5041, 0.4885, 0.4348], ["Si", 0.7921, 0.7945, 0.4101], ["Ge", 0.1215, 0.3716, 0.3752], ["Si", 0.3537, 0.128, 0.3671], ["Ge", 0.1288, 0.8631, 0.3683], ["Si", 0.3941, 0.6229, 0.3765], ["Ge", 0.6046, 0.3838, 0.3701], ["Si", 0.8729, 0.1276, 0.3618], ["Ge", 0.6209, 0.8894, 0.3759], ["Si", 0.8722, 0.6381, 0.3663], ["Si", 0.0038, 0.2549, 0.3262], ["Ge", 0.2461, 0.995, 0.3251], ["Si", 0.0023, 0.7473, 0.3255], ["Ge", 0.2566, 0.5035, 0.3321], ["Si", 0.4922, 0.2488, 0.3279], ["Ge", 0.7429, 0.998, 0.3261], ["Si", 0.5041, 0.7507, 0.3309], ["Ge", 0.744, 0.5019, 0.3273], ["Si", 0.1236, 0.1264, 0.2856], ["Si", 0.3764, 0.3736, 0.2856], ["Si", 0.1236, 0.6264, 0.2856], ["Si", 0.3764, 0.8736, 0.2856], ["Si", 0.6236, 0.1264, 0.2856], ["Si", 0.8764, 0.3736, 0.2856], ["Si", 0.6236, 0.6264, 0.2856], ["Si", 0.8764, 0.8736, 0.2856], ["Si", 0.9986, 0.0014, 0.2457], ["Si", 0.2514, 0.2486, 0.2457], ["Si", 0.9986, 0.5014, 0.2457], ["Si", 0.2514, 0.7486, 0.2457], ["Si", 0.4986, 0.0014, 0.2457], ["Si", 0.7514, 0.2486, 0.2457], ["Si", 0.4986, 0.5014, 0.2457], ["Si", 0.7514, 0.7486, 0.2457], ["Ge", 0.1236, 0.3736, 0.2049], ["Si", 0.3764, 0.1264, 0.2049], ["Ge", 0.1236, 0.8736, 0.2049], ["Si", 0.3764, 0.6264, 0.2049], ["Ge", 0.6236, 0.3736, 0.2049], ["Si", 0.8764, 0.1264, 0.2049], ["Ge", 0.6236, 0.8736, 0.2049], ["Si", 0.8764, 0.6264, 0.2049], ["Si", 0.9986, 0.2486, 0.1632], ["Ge", 0.2514, 0.0014, 0.1632], ["Si", 0.9986, 0.7486, 0.1632], ["Ge", 0.2514, 0.5014, 0.1632], ["Si", 0.4986, 0.2486, 0.1632], ["Ge", 0.7514, 0.0014, 0.1632], ["Si", 0.4986, 0.7486, 0.1632], ["Ge", 0.7514, 0.5014, 0.1632], ["Si", 0.1236, 0.1264, 0.1224], ["Si", 0.3764, 0.3736, 0.1224], ["Si", 0.1236, 0.6264, 0.1224], ["Si", 0.3764, 0.8736, 0.1224], ["Si", 0.6236, 0.1264, 0.1224], ["Si", 0.8764, 0.3736, 0.1224], ["Si", 0.6236, 0.6264, 0.1224], ["Si", 0.8764, 0.8736, 0.1224], ["Si", 0.9987, 0.005, 0.0829], ["Si", 0.252, 0.2568, 0.08], ["Si", 0.0009, 0.5049, 0.0805], ["Si", 0.2461, 0.7537, 0.0834], ["Si", 0.4964, 0.0016, 0.0841], ["Si", 0.7493, 0.2539, 0.0823], ["Si", 0.5044, 0.4934, 0.0821], ["Si", 0.7479, 0.7501, 0.0852], ["Ge", 0.131, 0.391, 0.0359], ["Si", 0.3884, 0.1308, 0.0423], ["Ge", 0.1112, 0.8687, 0.0415], ["Si", 0.3864, 0.6366, 0.0488], ["Ge", 0.62, 0.3599, 0.0365], ["Si", 0.8899, 0.1477, 0.0433], ["Ge", 0.6189, 0.8716, 0.0455], ["Si", 0.8737, 0.6383, 0.0439], ["Si", 0.0322, 0.2406, 0.996], ["Ge", 0.238, 0.0163, 0.0087], ["Si", 0.9453, 0.7921, 0.0005], ["Ge", 0.2696, 0.539, 0.0003], ["Si", 0.5342, 0.1971, 0.994], ["Ge", 0.7543, 0.009, 0.0147], ["Si", 0.5214, 0.727, 0.0038], ["Ge", 0.7433, 0.5159, 0.0038], ["O", 0.0779, 0.066, 0.92], ["Si", 0.0925, 0.0432, 0.6609], ["O", 0.6065, 0.7131, 0.6692], ["O", 0.3802, 0.502, 0.5376], ["O", 0.808, 0.1182, 0.76], ["O", 0.946, 0.5479, 0.4534], ["Si", 0.6463, 0.7473, 0.714], ["Ta", 0.5844, 0.0974, 0.5639], ["O", 0.3478, 0.145, 0.729], ["O", 0.596, 0.4459, 0.9279], ["O", 0.4235, 0.8581, 0.8482], ["O", 0.4546, 0.4561, 0.6146], ["O", 0.1732, 0.5346, 0.5047], ["O", 0.4553, 0.5981, 0.466], ["Ta", 0.0377, 0.591, 0.8562], ["O", 0.8172, 0.4999, 0.9564], ["Ta", 0.7905, 0.5643, 0.4765], ["O", 0.9803, 0.7286, 0.9589], ["O", 0.0114, 0.2717, 0.9495], ["O", 0.6038, 0.9374, 0.7991], ["O", 0.0111, 0.065, 0.6205], ["Si", 0.1918, 0.9733, 0.9204], ["Ta", 0.3995, 0.2283, 0.4855], ["O", 0.1982, 0.6676, 0.9773], ["O", 0.5379, 0.2298, 0.7923], ["O", 0.3099, 0.6982, 0.7968], ["O", 0.5847, 0.071, 0.7316], ["O", 0.2782, 0.2422, 0.8066], ["O", 0.7102, 0.1428, 0.5251], ["O", 0.7509, 0.0898, 0.5963], ["O", 0.6282, 0.3517, 0.6566], ["O", 0.1309, 0.1355, 0.0019], ["O", 0.5628, 0.9471, 0.6586], ["O", 0.2045, 0.5115, 0.8405], ["Si", 0.4026, 0.9937, 0.8634], ["O", 0.8028, 0.5115, 0.6723], ["Si", 0.6458, 0.9984, 0.695], ["O", 0.7128, 0.8796, 0.714], ["O", 0.7572, 0.7146, 0.4501], ["O", 0.1766, 0.6127, 0.7089], ["Ta", 0.4171, 0.605, 0.5858], ["O", 0.7504, 0.7786, 0.6087], ["Ta", 0.3188, 0.6357, 0.4969], ["O", 0.765, 0.3801, 0.8711], ["O", 0.3577, 0.7266, 0.5406], ["O", 0.0814, 0.092, 0.4231], ["O", 0.6483, 0.4837, 0.455], ["O", 0.4253, 0.3696, 0.4488], ["Ta", 0.2774, 0.0767, 0.7756], ["O", 0.8938, 0.9005, 0.4237], ["O", 0.455, 0.1114, 0.5281], ["O", 0.0751, 0.4173, 0.5786], ["O", 0.4134, 0.256, 0.6612], ["O", 0.2778, 0.9842, 0.9594], ["Ta", 0.1764, 0.8169, 0.789], ["O", 0.5352, 0.226, 0.5972], ["O", 0.5007, 0.0413, 0.8955], ["Si", 0.7665, 0.2304, 0.8728], ["Si", 0.7557, 0.4097, 0.6423], ["Si", 0.0308, 0.2005, 0.9058], ["O", 0.2348, 0.5459, 0.5936], ["O", 0.009, 0.2249, 0.797], ["Si", 0.4256, 0.2584, 0.8234], ["O", 0.4251, 0.4126, 0.8177], ["O", 0.251, 0.2052, 0.4567], ["Ta", 0.8538, 0.1291, 0.6357], ["Ta", 0.573, 0.8091, 0.622], ["O", 0.9792, 0.308, 0.7186], ["Ta", 0.0935, 0.7446, 0.6836], ["Si", 0.5039, 0.3263, 0.6317], ["O", 0.1377, 0.9063, 0.6685], ["O", 0.0657, 0.4676, 0.6553], ["O", 0.207, 0.133, 0.6644], ["O", 0.7263, 0.1567, 0.8335], ["Si", 0.3008, 0.2183, 0.6891], ["O", 0.475, 0.1049, 0.4512], ["Ta", 0.481, 0.8085, 0.7948], ["O", 0.8538, 0.299, 0.6371], ["Si", 0.1148, 0.7065, 0.94], ["Ta", 0.7501, 0.5187, 0.9051], ["Ta", 0.4966, 0.585, 0.9316], ["O", 0.1122, 0.6004, 0.9072], ["Ta", 0.3731, 0.5647, 0.8318], ["O", 0.2813, 0.2837, 0.5278], ["O", 0.5589, 0.9379, 0.5808], ["O", 0.2411, 0.7297, 0.4566], ["O", 0.8965, 0.1825, 0.8878], ["O", 0.0686, 0.7266, 0.8236], ["O", 0.4621, 0.7423, 0.9601], ["O", 0.3961, 0.5898, 0.8863], ["O", 0.1509, 0.8317, 0.9179], ["O", 0.4736, 0.2184, 0.9507], ["O", 0.3411, 0.9092, 0.7692], ["O", 0.142, 0.4213, 0.7691], ["O", 0.546, 0.3181, 0.5088], ["Si", 0.0832, 0.541, 0.6128], ["O", 0.9546, 0.5338, 0.7333], ["O", 0.8622, 0.3755, 0.4145], ["O", 0.2332, 0.3408, 0.7022], ["O", 0.9468, 0.5995, 0.595], ["O", 0.1145, 0.2727, 0.8744], ["O", 0.8092, 0.4048, 0.5067], ["O", 0.6438, 0.6532, 0.9045], ["O", 0.2709, 0.0093, 0.8827], ["O", 0.5827, 0.6549, 0.5805], ["O", 0.8514, 0.9008, 0.9892], ["O", 0.7897, 0.6434, 0.5265], ["Ta", 0.6503, 0.0992, 0.7845], ["O", 0.5313, 0.7564, 0.7436], ["O", 0.719, 0.2152, 0.4427], ["Ta", 0.2137, 0.4289, 0.5464], ["O", 0.1146, 0.6806, 0.6336], ["O", 0.521, 0.6576, 0.8182], ["Ta", 0.1142, 0.3408, 0.8173], ["O", 0.6694, 0.2009, 0.9078], ["O", 0.7333, 0.4768, 0.6], ["O", 0.3723, 0.8957, 0.4258], ["O", 0.6172, 0.6168, 0.9903], ["O", 0.1289, 0.0962, 0.7492], ["O", 0.9253, 0.7179, 0.6866], ["Ta", 0.9673, 0.1639, 0.7434], ["Si", 0.5246, 0.1836, 0.9061], ["Si", 0.8555, 0.5993, 0.7066], ["O", 0.9778, 0.0766, 0.6911], ["O", 0.4042, 0.0821, 0.8237], ["O", 0.1643, 0.9712, 0.8105], ["O", 0.8824, 0.6095, 0.88], ["O", 0.741, 0.6492, 0.732], ["O", 0.747, 0.0895, 0.6769], ["Ta", 0.7856, 0.6319, 0.5826], ["O", 0.3818, 0.4974, 0.9651], ["O", 0.456, 0.2611, 0.8714], ["O", 0.0989, 0.8171, 0.742], ["Ta", 0.7006, 0.2812, 0.4935], ["Ta", 0.1019, 0.4521, 0.7121], ["O", 0.9835, 0.4478, 0.8328], ["O", 0.6444, 0.1002, 0.988], ["O", 0.41, 0.7415, 0.6211]]}, "structure_after_r2scan": {"lattice_angstrom": [[10.99, 0.0, 0.0], [0.0, 10.99, 0.0], [0.0, 0.0, 33.668]], "sites_fractional": [["Si", 0.9963, 0.9926, 0.3969], ["Si", 0.1996, 0.1887, 0.4096], ["Si", 0.9617, 0.4841, 0.4043], ["Si", 0.2899, 0.772, 0.4104], ["Si", 0.4649, 0.0025, 0.4088], ["Si", 0.7744, 0.2599, 0.3974], ["Si", 0.5123, 0.4787, 0.4275], ["Si", 0.7968, 0.793, 0.4085], ["Ge", 0.127, 0.3716, 0.3749], ["Si", 0.357, 0.1232, 0.3648], ["Ge", 0.1327, 0.8566, 0.3678], ["Si", 0.3986, 0.6186, 0.3752], ["Ge", 0.6105, 0.37, 0.3702], ["Si", 0.8802, 0.1224, 0.359], ["Ge", 0.6251, 0.8856, 0.3749], ["Si", 0.8729, 0.6359, 0.3648], ["Si", 0.007, 0.2568, 0.3254], ["Ge", 0.2448, 0.9923, 0.324], ["Si", 0.0021, 0.7468, 0.3245], ["Ge", 0.2583, 0.5033, 0.3311], ["Si", 0.4923, 0.2468, 0.3266], ["Ge", 0.7439, 0.997, 0.325], ["Si", 0.5046, 0.7498, 0.33], ["Ge", 0.7423, 0.4989, 0.3271], ["Si", 0.1236, 0.1264, 0.2856], ["Si", 0.3764, 0.3736, 0.2856], ["Si", 0.1236, 0.6264, 0.2856], ["Si", 0.3764, 0.8736, 0.2856], ["Si", 0.6236, 0.1264, 0.2856], ["Si", 0.8764, 0.3736, 0.2856], ["Si", 0.6236, 0.6264, 0.2856], ["Si", 0.8764, 0.8736, 0.2856], ["Si", 0.9986, 0.0014, 0.2457], ["Si", 0.2514, 0.2486, 0.2457], ["Si", 0.9986, 0.5014, 0.2457], ["Si", 0.2514, 0.7486, 0.2457], ["Si", 0.4986, 0.0014, 0.2457], ["Si", 0.7514, 0.2486, 0.2457], ["Si", 0.4986, 0.5014, 0.2457], ["Si", 0.7514, 0.7486, 0.2457], ["Ge", 0.1236, 0.3736, 0.2049], ["Si", 0.3764, 0.1264, 0.2049], ["Ge", 0.1236, 0.8736, 0.2049], ["Si", 0.3764, 0.6264, 0.2049], ["Ge", 0.6236, 0.3736, 0.2049], ["Si", 0.8764, 0.1264, 0.2049], ["Ge", 0.6236, 0.8736, 0.2049], ["Si", 0.8764, 0.6264, 0.2049], ["Si", 0.9986, 0.2486, 0.1632], ["Ge", 0.2514, 0.0014, 0.1632], ["Si", 0.9986, 0.7486, 0.1632], ["Ge", 0.2514, 0.5014, 0.1632], ["Si", 0.4986, 0.2486, 0.1632], ["Ge", 0.7514, 0.0014, 0.1632], ["Si", 0.4986, 0.7486, 0.1632], ["Ge", 0.7514, 0.5014, 0.1632], ["Si", 0.1236, 0.1264, 0.1224], ["Si", 0.3764, 0.3736, 0.1224], ["Si", 0.1236, 0.6264, 0.1224], ["Si", 0.3764, 0.8736, 0.1224], ["Si", 0.6236, 0.1264, 0.1224], ["Si", 0.8764, 0.3736, 0.1224], ["Si", 0.6236, 0.6264, 0.1224], ["Si", 0.8764, 0.8736, 0.1224], ["Si", 0.0003, 0.0028, 0.0823], ["Si", 0.2519, 0.2549, 0.0795], ["Si", 0.0011, 0.5036, 0.0804], ["Si", 0.2457, 0.7529, 0.0828], ["Si", 0.4972, 0.9997, 0.0837], ["Si", 0.7513, 0.2515, 0.0815], ["Si", 0.5051, 0.4921, 0.082], ["Si", 0.7462, 0.7499, 0.0849], ["Ge", 0.1269, 0.3855, 0.0347], ["Si", 0.386, 0.1259, 0.0414], ["Ge", 0.1101, 0.8658, 0.0393], ["Si", 0.3851, 0.633, 0.0481], ["Ge", 0.6193, 0.3568, 0.0354], ["Si", 0.8891, 0.1414, 0.0418], ["Ge", 0.6167, 0.8684, 0.0436], ["Si", 0.8711, 0.6358, 0.0439], ["Si", 0.0311, 0.2329, 0.9945], ["Ge", 0.2379, 0.0123, 0.0065], ["Si", 0.9407, 0.7861, 0.9999], ["Ge", 0.2683, 0.5302, 0.0009], ["Si", 0.5333, 0.1915, 0.9938], ["Ge", 0.754, 0.0039, 0.0128], ["Si", 0.5189, 0.7215, 0.0025], ["Ge", 0.7416, 0.5137, 0.0038], ["O", 0.0775, 0.057, 0.9162], ["Si", 0.1014, 0.029, 0.6593], ["O", 0.6089, 0.7004, 0.6683], ["O", 0.3913, 0.4872, 0.5357], ["O", 0.811, 0.1048, 0.7585], ["O", 0.9467, 0.5446, 0.4499], ["Si", 0.6507, 0.7343, 0.713], ["Ta", 0.5968, 0.0831, 0.5629], ["O", 0.3514, 0.1267, 0.7282], ["O", 0.5929, 0.4353, 0.9278], ["O", 0.4359, 0.8458, 0.8478], ["O", 0.4609, 0.4382, 0.6127], ["O", 0.1867, 0.5137, 0.501], ["O", 0.4558, 0.5822, 0.4618], ["Ta", 0.0323, 0.5816, 0.8561], ["O", 0.8132, 0.492, 0.9558], ["Ta", 0.793, 0.5638, 0.4743], ["O", 0.9743, 0.7132, 0.9593], ["O", 0.0061, 0.2637, 0.9475], ["O", 0.6059, 0.9253, 0.7967], ["O", 0.023, 0.0513, 0.6184], ["Si", 0.1883, 0.961, 0.9193], ["Ta", 0.4129, 0.219, 0.4808], ["O", 0.197, 0.6562, 0.9762], ["O", 0.5323, 0.2126, 0.7897], ["O", 0.3101, 0.687, 0.7971], ["O", 0.5903, 0.0603, 0.7289], ["O", 0.2775, 0.227, 0.8053], ["O", 0.7263, 0.1329, 0.5261], ["O", 0.7627, 0.0708, 0.5959], ["O", 0.637, 0.3395, 0.6552], ["O", 0.1356, 0.1326, 0.9953], ["O", 0.5725, 0.9352, 0.6564], ["O", 0.2021, 0.4992, 0.8388], ["Si", 0.403, 0.9788, 0.8637], ["O", 0.8115, 0.5024, 0.6677], ["Si", 0.6539, 0.9858, 0.6934], ["O", 0.7188, 0.8657, 0.7123], ["O", 0.7655, 0.7193, 0.4497], ["O", 0.1845, 0.5959, 0.706], ["Ta", 0.4259, 0.59, 0.5837], ["O", 0.7575, 0.7616, 0.608], ["Ta", 0.3259, 0.6226, 0.4937], ["O", 0.7594, 0.3715, 0.8693], ["O", 0.3696, 0.7091, 0.5385], ["O", 0.0864, 0.0926, 0.4194], ["O", 0.6571, 0.4926, 0.4485], ["O", 0.4356, 0.3578, 0.4442], ["Ta", 0.2779, 0.0636, 0.7752], ["O", 0.8968, 0.9017, 0.4201], ["O", 0.4767, 0.1035, 0.5247], ["O", 0.0868, 0.4016, 0.5758], ["O", 0.4227, 0.2409, 0.661], ["O", 0.2777, 0.9773, 0.9569], ["Ta", 0.175, 0.8022, 0.7888], ["O", 0.5455, 0.211, 0.5964], ["O", 0.495, 0.031, 0.8966], ["Si", 0.764, 0.2224, 0.8713], ["Si", 0.7641, 0.3949, 0.6397], ["Si", 0.0286, 0.192, 0.9046], ["O", 0.244, 0.5317, 0.5912], ["O", 0.0121, 0.2173, 0.7946], ["Si", 0.4249, 0.2424, 0.8227], ["O", 0.4227, 0.3967, 0.8161], ["O", 0.262, 0.1971, 0.4532], ["Ta", 0.8656, 0.1142, 0.6348], ["Ta", 0.5818, 0.7955, 0.6205], ["O", 0.9832, 0.2942, 0.7162], ["Ta", 0.1007, 0.7287, 0.6814], ["Si", 0.5122, 0.3109, 0.631], ["O", 0.1438, 0.8907, 0.6663], ["O", 0.0757, 0.4498, 0.653], ["O", 0.2187, 0.1157, 0.662], ["O", 0.7243, 0.1494, 0.8314], ["Si", 0.3089, 0.2012, 0.6882], ["O", 0.4859, 0.0943, 0.447], ["Ta", 0.4822, 0.7945, 0.7942], ["O", 0.8621, 0.2844, 0.6352], ["Si", 0.1089, 0.6949, 0.9406], ["Ta", 0.7449, 0.5081, 0.9049], ["Ta", 0.4923, 0.5741, 0.932], ["O", 0.1081, 0.5908, 0.9064], ["Ta", 0.3729, 0.5487, 0.8312], ["O", 0.2961, 0.2684, 0.5246], ["O", 0.5699, 0.9213, 0.5781], ["O", 0.2469, 0.722, 0.4548], ["O", 0.8964, 0.1766, 0.8845], ["O", 0.0641, 0.7164, 0.8229], ["O", 0.458, 0.7331, 0.9585], ["O", 0.3949, 0.5748, 0.885], ["O", 0.1403, 0.8218, 0.9189], ["O", 0.4721, 0.2128, 0.9501], ["O", 0.3432, 0.8954, 0.7695], ["O", 0.1461, 0.4084, 0.7672], ["O", 0.5623, 0.3093, 0.5021], ["Si", 0.0933, 0.5231, 0.6105], ["O", 0.9601, 0.519, 0.7297], ["O", 0.8692, 0.3685, 0.4097], ["O", 0.2387, 0.3231, 0.7004], ["O", 0.9572, 0.5827, 0.5922], ["O", 0.114, 0.2637, 0.8728], ["O", 0.8148, 0.4015, 0.5027], ["O", 0.6383, 0.6403, 0.9022], ["O", 0.2668, 0.9807, 0.8798], ["O", 0.5922, 0.636, 0.5795], ["O", 0.8497, 0.895, 0.986], ["O", 0.7942, 0.636, 0.526], ["Ta", 0.6512, 0.0867, 0.7828], ["O", 0.5363, 0.7449, 0.7428], ["O", 0.7363, 0.2031, 0.4414], ["Ta", 0.2274, 0.4117, 0.5439], ["O", 0.1213, 0.6642, 0.6316], ["O", 0.5198, 0.6401, 0.8158], ["Ta", 0.1147, 0.3336, 0.8171], ["O", 0.6678, 0.1883, 0.9059], ["O", 0.743, 0.4562, 0.5963], ["O", 0.3749, 0.89, 0.4222], ["O", 0.6146, 0.6115, 0.9878], ["O", 0.1318, 0.0844, 0.7466], ["O", 0.9321, 0.705, 0.6839], ["Ta", 0.9707, 0.1521, 0.7423], ["Si", 0.5226, 0.1734, 0.9064], ["Si", 0.8613, 0.5866, 0.7036], ["O", 0.9858, 0.0648, 0.6887], ["O", 0.403, 0.0682, 0.8241], ["O", 0.1608, 0.9601, 0.8073], ["O", 0.8774, 0.5997, 0.8779], ["O", 0.7466, 0.6343, 0.7291], ["O", 0.7569, 0.0751, 0.6756], ["Ta", 0.7943, 0.6152, 0.5813], ["O", 0.3773, 0.4868, 0.9641], ["O", 0.4562, 0.2484, 0.8704], ["O", 0.1065, 0.7983, 0.7404], ["Ta", 0.7184, 0.2669, 0.4924], ["Ta", 0.1093, 0.4361, 0.7106], ["O", 0.982, 0.4382, 0.8309], ["O", 0.6436, 0.0958, 0.9857], ["O", 0.4191, 0.73, 0.6179]]}, "definitions": "The barrier for holes is the channel's valence edge less the insulator's, and that for electrons is the insulator's conduction edge less the channel's. By our own rule, the glass's valence edge passes over one filled level for every 20 anions, which in oxides usually puts it 0.2 to 0.7 eV under the highest, and with nitrogen can put it further. Its conduction edge passes over up to as many empty levels that are spread over fewer than ten atoms.", "run_times": ["r²SCAN and HSE06 on the channel's crystal in our DFT code (8 atoms): 120 s on 16 vCPUs (Intel Xeon).", "melt, quench and vibrations of the glass with PET-MAD, 6 runs (99 atoms): 1,942 to 2,043 s each on 4 vCPUs (AMD EPYC).", "r²SCAN relaxation of the glass in our DFT code, 6 runs (99 atoms): 217 to 488 s each on 16 vCPUs (AMD EPYC, Intel Xeon).", "levels of the glass in our DFT code, once with HSE06 and twice with dielectric-dependent PBE0, 6 runs (99 atoms): 219 to 528 s each on 16 vCPUs (AMD EPYC, Intel Xeon).", "melt and quench of the insulator on the channel with PET-MAD, 10 runs (226 atoms): 514 to 2,486 s each on 16 vCPUs (AMD EPYC, Intel Xeon).", "r²SCAN relaxation of the stack in our DFT code, 10 runs (226 atoms): 170 to 491 s each on 16 vCPUs (AMD EPYC, Intel Xeon)."]}